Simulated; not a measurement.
{"formula": "Na4MgF6", "space_group": "R-3c", "property": "Bader charges", "method": {"name": "r²SCAN, with Bader's analysis of the density", "program": "our DFT code", "known_error": "In our tests on over 100 crystals, our DFT code's and VASP's mean charges of an element differed by 0.01 e in the median, and by about 0.3 e at most, in perchlorates, where our DFT code's match a calculation with all the electrons."}, "notes": ["A Bader charge is not an oxidation state: in a salt it's usually smaller, and in an alloy it also counts how the atoms share the space.", "Our own script averages the atoms' charges, and gives any maximum of the density on a bond between two like atoms of a non-metal or metalloid to those atoms.", "The remaining notes are on the crystal's structure and ground state.", "The gap of a halide in r²SCAN is typically 25 to 35% too narrow, by our tests."], "structure": {"cell": {"a": 9.135, "c": 11.014}, "sites": [["Na", "6a", 0, 0, 0.25], ["Na", "18e", 0.3545, 0, 0.25], ["Mg", "6b", 0, 0, 0], ["F", "36f", 0.0329, 0.1887, 0.3958]], "relaxed_in": "r²SCAN", "starting_structure": "a calculated one from the Alexandria database"}, "values": {"mean_charges_e": {"Na": 0.9, "Mg": 1.77, "F": -0.9}, "mean_basin_volumes_Å3": {"Na": 8.3, "Mg": 4.2, "F": 15.8}}, "ground_state": {"method": "r²SCAN", "program": "our DFT code", "energy_above_hull_meV_per_atom": 52, "magnetic_order": "none"}, "run_times": {"this_property": ["Our DFT code, r²SCAN single point with Bader charges (22 atoms, 128 k-points): 26 s on 4 vCPUs (Intel Xeon)."]}}